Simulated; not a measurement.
{"formula": "Ni14PtGe", "space_group": "Amm2", "property": "magnetocrystalline anisotropy and orbital moments", "method": {"name": "r²SCAN with spin–orbit coupling, in the projected form, by second variation, summed by tetrahedra, without the spins' canting", "program": "dft", "known_error": "On 20 ferromagnetic metals in our tests, given their measured structures and orders, it had the measured easy direction for 16 and the anisotropy constant within a factor of two for 10, but another order can reverse its sign. r²SCAN has no unique form for spins that can tilt. On 60 random magnets with small cells, in the DFT code but with smearing, older PAW data and coarser k-meshes, the spin–orbit part in its multicollinear form, which we trust less, differed from the projected form's by a median of 21%, and had the other sign for 6."}, "notes": ["The anisotropy field is 2K/M, the magnetic hardness is √(K/μ₀M²), and the bound on the energy product is for a coercivity as large as that field.", "The anisotropy is for 0 K, and includes the dipolar energy. We haven't tested the orbital moments against measurements.", "An element's sites are numbered as they come in the structure.", "The remaining notes are on the crystal's structure and ground state.", "r²SCAN can give a metal moments that are too large, or that the real one lacks, and can choose the wrong order."], "caution": "Some of these results are doubtful; see the notes after them.", "values": {"anisotropy_constant_MJ_per_m3": 0.25, "anisotropy_energy_meV_per_magnetic_atom": 0.02, "easy_axis": "b", "hard_axis": "c", "direction_is_clear_of_the_k_point_error": true, "anisotropy_field_T": 0.98, "magnetic_hardness_parameter": 0.87, "bound_on_the_energy_product_kJ_per_m3": 84, "spin_magnetisation_T": 0.65, "orbital_moments_μB": {"spins along b": {"Ni1": 0.063, "Ni2": 0.039, "Ni3": 0.058, "Ni4": 0.053, "Ni5": 0.053, "Ni6": 0.02, "Ni7": 0.046, "Pt": 0.061}, "spins along a": {"Ni1": 0.048, "Ni2": 0.043, "Ni3": 0.061, "Ni4": 0.053, "Ni5": 0.055, "Ni6": 0.011, "Ni7": 0.047, "Pt": 0.036}}}, "structure": {"cell": {"a": 8.185, "b": 5.003, "c": 8.671}, "sites": [["Ni", "2a", 0, 0, 0], ["Ni", "2a", 0, 0, 0.4997], ["Ni", "4c", 0.2418, 0, 0.6638], ["Ni", "4c", 0.2464, 0, 0.166], ["Ni", "4d", 0, 0.2492, 0.2493], ["Ni", "4e", 0.5, 0.2491, 0.5814], ["Ni", "8f", 0.2419, 0.247, 0.4175], ["Pt", "2b", 0.5, 0, 0.8308], ["Ge", "2b", 0.5, 0, 0.331]], "relaxed_in": "r²SCAN", "starting_structure": "a calculated one from the Alexandria database"}, "ground_state": {"method": "r²SCAN", "program": "dft", "energy_above_hull_meV_per_atom": 51, "magnetic_order": "ferromagnetic"}, "notes_on_the_results": {"notes": ["Spin–orbit coupling is added to the collinear state by second variation. In r²SCAN the spin moments within atomic spheres are Ni1 0.84, Ni2 0.80, Ni3 0.85, Ni4 0.78, Ni5 0.83, Ni6 0.51, Ni7 0.77, Pt 0.19 μB.", "The easiest direction is b. Spins along a cost 0.0200 meV per magnetic atom more, and along c, the hardest, 0.0642. The barrier between the first two is K = 0.253 MJ/m³, to within about 0.104 from the k-points and how they are summed.", "In meV per magnetic atom, the energy along a less that along b is made of +0.0021 from spin–orbit coupling in second variation with smearing, +0.0165 from removing the smearing and +0.0014 from the dipolar fields between the atoms (without a sample's shape). Half the change in each element's spin–orbit energy is Ni +0.0656, Pt −0.0605, Ge +0.0015. That splits what two elements cause together equally between them, and would add up to the first part if second order were exact. The shares leave out what removing the smearing adds, so they are at best a rough guide to which element causes the anisotropy.", "Orbital moments are means over a site's atoms, projected on orthogonalised (Löwdin) atomic orbitals, in second variation, and positive where parallel to the atom's spin.", "The elements' parts nearly cancel, so second variation may be far off a self-consistent result.", "The dipolar part is summed over the spin density of the run without spin–orbit coupling. It leaves out each atom's field on itself, taking an atom to be all the points that lie nearest to it. With touching spheres as the atoms, it would be +0.0013 meV per magnetic atom, in place of +0.0014.", "In its projected form, r²SCAN sees the spin density only along the direction that is being tested, so a tilt of the spins away from that direction has no exchange field. Symmetry lets the spins cant when they lie along some of these directions. The projected form leaves out the energy of that canting, which can exceed the whole anisotropy, and reverse its sign.", "The finest k-mesh has 6,912 points. The directions' energies are summed on it by tetrahedra, which have no smearing but converge more slowly with the k-mesh. The density, the spin and orbital moments and the elements' shares have a Gaussian smearing of 0.1 eV. The PAW data and the cutoff, of 627 eV, are the defaults of the DFT code."]}, "run_times": {"this_property": ["r²SCAN single point (16 atoms, 256 k-points, spin-polarised): 60 s on 16 vCPUs (Intel Xeon).", "NumPy and SciPy, dipolar sum over the spin density: 5 s on 16 vCPUs (Intel Xeon).", "r²SCAN single point with force-theorem magnetic anisotropy, continued from the converged state, 2 runs (16 atoms, 256 k-points, spin-polarised): 7.4 min (2,048-point k-mesh for the non-self-consistent bands) and 17 min (6,912-point k-mesh for the non-self-consistent bands) on 16 vCPUs (Intel Xeon).", "Together these used 6.8 vCPU-hours."]}}